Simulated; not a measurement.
{"formula": "SrMgCu", "space_group": "Immm", "property": "electric field gradients and quadrupole couplings", "method": {"name": "r²SCAN", "program": "dft", "known_error": "In our tests on 74 crystals, 83 quadrupole couplings of various elements lay typically 10% from the measured ones, and within 25% four times in five, though small ones can be far off."}, "notes": ["The gradients are for atoms at rest. Vzz is the tensor's principal value of largest size. A coupling is the size of eQVzz/h, for the isotope's tabulated quadrupole moment Q (Stone, IAEA, INDC(NDS)-0833, 2021)."], "caution": "Some of these results are doubtful; see the notes after them.", "structure": {"cell": {"a": 4.322, "b": 6.325, "c": 11.733}, "sites": [["Sr", "4i", 0, 0, 0.3009], ["Mg", "4g", 0, 0.2278, 0], ["Cu", "4j", 0.5, 0, 0.0992]], "relaxed_in": "r²SCAN", "starting_structure": "a calculated one from the Alexandria database"}, "values": {"sites": {"Sr": {"Vzz_1e21_V_per_m2": 1.27, "asymmetry": 0.32, "isotope": "87Sr", "quadrupole_coupling_size_MHz": 9.39, "highest_NQR_line_MHz": 1.55}, "Mg": {"Vzz_1e21_V_per_m2": 0.66, "asymmetry": 0.18, "isotope": "25Mg", "quadrupole_coupling_size_MHz": 3.19, "highest_NQR_line_MHz": 0.952}, "Cu": {"Vzz_1e21_V_per_m2": 0.47, "asymmetry": 0.4, "Vzz_axis": "along a", "isotope": "63Cu", "quadrupole_coupling_size_MHz": 2.51, "highest_NQR_line_MHz": 1.29}}}, "ground_state": {"method": "r²SCAN", "program": "dft", "energy_above_hull_meV_per_atom": 65, "magnetic_order": "none"}, "notes_on_the_results": {"notes": ["By Löwdin's projections, Cu's d orbitals hold 9.82 electrons, and dxy + dx²−y² − (dxz + dyz)/2 − dz² is 0.00, with z along the axis of Vzz. These counts move charge from anions to cations, so they compare only between sites with like neighbours, and to about 0.03 electron. A positive imbalance makes Vzz more positive, but uneven p orbitals, which aren't counted, often outweigh it.", "At Sr and Mg, a coarser mesh of k-points may change the gradient by up to a quarter, or by 0.04 × 10²¹ V/m² where it is small.", "The remaining notes are on the crystal's structure and ground state.", "Another structure of this formula, one from Alexandria in space group Pnma, lies 5 meV per atom below the crystal."]}, "run_times": {"this_property": ["r²SCAN single point with electric field gradients, 2 runs (6 atoms): 5 s (1,280 k-points) and 24 s (2,560 k-points) on 16 vCPUs.", "r²SCAN single point (6 atoms, 648 k-points): 39 s on 4 vCPUs (Intel Xeon).", "Together these used 10 vCPU-minutes."]}}